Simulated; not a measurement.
{"formula": "Si3N4", "space_group": "P6_3/m", "property": "point defect", "of": {"defect": "interstitial Si"}, "method": {"name": "HSE06 supercell at one k-point, with the atoms relaxed from where r²SCAN left them after a search in PBEsol, and corrected for its size, with r²SCAN's changes of energy in a larger supercell of 168 atoms", "program": "VASP 6.6.1, with our DFT code for the band gap and the permittivities, and pydefect 0.10.1 for the correction", "known_error": "This sort of defect wasn't checked systematically, but donors' levels deeper than 0.1 eV were 0.3 eV from measured ones on average, and anion vacancies' 0.5 eV; those tests had no larger supercell and no relaxation in the hybrid."}, "notes": ["VASP then relaxed the perfect cell and nine of the defect's structures in HSE06, on the same lattice. The perfect cell's atoms hardly moved. The valence-band top is the perfect cell's highest level, moved by r²SCAN's step from its k-point to the true top, and the gap of 5.8 eV is HSE06's by our DFT code.", "Each charge's spin was chosen in PBEsol, at a k-point that splits degenerate levels, so a higher one may be the true one. Only its likeliest places were calculated, so a lower one may have been missed. Only the nearest neighbours are listed, so longer bonds may be left out.", "The remaining notes are on the crystal's structure and ground state.", "The gap in r²SCAN is typically 20 to 30% too narrow, by our tests."], "caution": "Some of these results are doubtful; see the notes after them.", "values": {"host_band_gap_eV": 5.77, "stable_charges": [3, 2, 1, 0, -1, -2, -3, -4], "transition_levels": [{"charges": "+3/+2", "above_valence_band_eV": 0.26, "below_conduction_band_eV": 5.51}, {"charges": "+2/+1", "above_valence_band_eV": 2.08, "below_conduction_band_eV": 3.69}, {"charges": "+1/0", "above_valence_band_eV": 3.8, "below_conduction_band_eV": 1.97}, {"charges": "0/-1", "above_valence_band_eV": 3.9, "below_conduction_band_eV": 1.87}, {"charges": "-1/-2", "above_valence_band_eV": 4.64, "below_conduction_band_eV": 1.13}, {"charges": "-2/-3", "above_valence_band_eV": 5.37, "below_conduction_band_eV": 0.39}, {"charges": "-3/-4", "above_valence_band_eV": 5.49, "below_conduction_band_eV": 0.28}], "capture_of_a_carrier": {"charge_before": 2, "captures": "electron", "zero_phonon_line_eV": 3.69, "relaxation_energy_eV": 0.62, "mean_phonon_energy_meV": 84, "huang_rhys_factor": 7.3, "classical_barrier_to_nonradiative_capture_eV": 3.82, "emission_peak_if_radiative_eV": 3.07, "emission_width_at_300_K_eV": 0.56}}, "structure": {"cell": {"a": 7.606, "c": 2.906}, "sites": [["Si", "6h", 0.1755, 0.4061, 0.25], ["N", "2c", "1/3", "2/3", 0.25], ["N", "6h", 0.3303, 0.2991, 0.25]], "relaxed_in": "r²SCAN", "starting_structure": "a measured one from the Crystallography Open Database"}, "ground_state": {"method": "r²SCAN", "program": "our DFT code", "energy_above_hull_meV_per_atom": 0, "magnetic_order": "none"}, "notes_on_the_results": {"notes": ["Charges from +4 to −4 were calculated, in a supercell of 84 atoms whose images lie 9.6 Å apart. There, at one mean-value k-point, away from Γ, VASP relaxed 29 defect structures with PBEsol, and then, with r²SCAN, the best at each charge that the defect held. A relaxation stops, often at its first step in the second functional, once it is predicted to gain under 4 meV more in the first or 8 meV in the second, and that gain is counted. One that runs out of steps may have up to 50 meV left. The size correction (after Kumagai and Oba) uses a static permittivity of 7.7.", "With r²SCAN, VASP also relaxed the states that are stable or nearly so in a larger supercell, of 168 atoms whose images lie 13.2 Å apart, and corrected them likewise. That changed their energies by +0.27 eV at +4, +0.21 eV at +3, +0.02 eV at +2, 0.00 eV at +1, +0.01 eV at 0, +0.03 eV at −1, +0.03 eV at −2, +0.08 eV at −3 and +0.22 eV at −4. HSE06 wasn't run in that cell, and its energies at those charges are given the same changes. A still larger cell might move a level by up to as much again, either way.", "As the Fermi level rises through the gap, the defect's charge goes from +3 to +2, then +1, then 0, then −1, then −2, then −3, then −4. (+3/+2) lies 0.26 eV above the valence-band top and 5.51 eV below the conduction-band bottom. (+2/+1) lies 2.08 eV above the valence-band top and 3.69 eV below the conduction-band bottom. (+1/0) lies 3.80 eV above the valence-band top and 1.97 eV below the conduction-band bottom. (0/−1) lies 3.90 eV above the valence-band top and 1.87 eV below the conduction-band bottom. (−1/−2) lies 4.64 eV above the valence-band top and 1.13 eV below the conduction-band bottom. (−2/−3) lies 5.37 eV above the valence-band top and 0.39 eV below the conduction-band bottom. (−3/−4) lies 5.49 eV above the valence-band top and 0.28 eV below the conduction-band bottom.", "Counting from the valence-band top, the study from r²SCAN's energies, in the same gap, has (+3/+2) at 0.30 eV; (+2/+1) at 2.13 eV; (+1/−1) at 3.85 eV; (−1/−2) at 4.68 eV; (−2/−3) at 5.36 eV; (−3/−4) at 5.55 eV.", "At a charge of +2, it has 6 N at 2.40 to 2.50 Å and 6 Si at 2.83 to 2.88 Å. At a charge of +1, with one unpaired electron and 71% of the atoms' spin on one Si, it has 6 N at 2.49 to 2.55 Å and 6 Si at 2.83 to 2.87 Å. At a charge of +3, with one unpaired electron and 50% of the atoms' spin on one Si, it has 3 N at 1.75 to 1.94 Å, and one Si atom has moved 1.0 Å away from it. At a charge of 0, it has 6 N at 2.54 to 2.59 Å and 6 Si at 2.81 to 2.84 Å. At a charge of −1, with one unpaired electron and 65% of the atoms' spin on one Si, it has 1 N at 2.08 Å and 1 Si at 2.29 Å.", "The defect's own relaxation in HSE06 gained 0.02 eV at +4, 0.02 eV at +3, 0.01 eV at +2, 0.00 eV at +1, 0.00 eV at 0, 0.01 eV at −1, 0.01 eV at −2, 0.01 eV at −3 and 0.00 eV at −4.", "At a charge of +2 the defect can capture an electron from the conduction-band bottom, which frees 3.69 eV. The atoms then move, by 0.8 amu^½ Å in mass-weighted distance, and give 0.62 eV to phonons, so the emission peaks at 3.07 eV. Of that relaxation, 0.23 eV is the correction for the cell's size, mostly for the ions' polarisation beyond it. The motion and its forces are only those within the cell. By the forces that set off that motion, the phonons' mean energy is 84 meV, and so the Huang–Rhys factor is 7.3. That makes the band 0.54 eV wide at half its height in the cold, and 0.56 eV at 300 K. The two states' parabolas cross 3.8 eV up, which is the classical barrier to capture without light. Any error in HSE06's gap passes into these energies. Stiff modes rule the phonons' mean energy, so the Huang–Rhys factor is a lower bound. In our one test, HSE06 put the emission of C in GaN 0.6 eV too low.", "That near the valence-band top, and at so high a charge, (+3/+2) may not lie in the gap at all, given the error of the correction for the cell's size. That near the conduction-band bottom, and at so high a charge, (−3/−4) may not lie in the gap at all, given the error of the correction for the cell's size.", "The charges 0 and −3 are stable by 0.06 eV at most, which is within this method's error, so they may not all be stable. In the study in r²SCAN, the last hole at a charge of +3 is bound hardly more deeply, if at all, than one that traps itself in the perfect crystal, which gains 0.16 eV with its self-interaction avoided. So it may belong or pass to the host, and that charge may not be stable. In the study in r²SCAN, the last electron at a charge of −3 and −4 is bound hardly more deeply, if at all, than one that traps itself in the perfect crystal, which gains perhaps 0.28 eV with its self-interaction avoided. So it may belong or pass to the host, and those charges may not be stable. HSE06 often makes so wide a gap too narrow, by a few tenths of an eV or, in the widest, by over 2 eV, so levels may lie further from one edge or both than is given, and one just inside the true gap may be missed."]}, "run_times": {"this_property": ["Our DFT code, r²SCAN single point (14 atoms, 72 k-points): 5 s on 4 vCPUs (AMD EPYC).", "Our DFT code, HSE06 single point with band energies (14 atoms, 63 k-points, bands at 6 k-points): 34 s on 16 vCPUs (AMD EPYC).", "Our DFT code, r²SCAN single point with band energies (14 atoms, 160 k-points, bands at 4 k-points): 6 s on 4 vCPUs (AMD EPYC).", "Our DFT code, r²SCAN DFPT Γ-point phonons, permittivity and Born charges with their ground state (14 atoms, 72 k-points, 72-point k-mesh for the density and further k-points of its own for the field's response): 18 s on 16 vCPUs (AMD EPYC).", "pydefect, finite-size charge corrections, 50 runs: 2 to 3 s each on 4 vCPUs, summing to 1.8 min.", "Its runs, timed or not, include those on the perfect crystal, and the semilocal search for the defect's structures."]}}